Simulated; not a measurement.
{"formula": "YbBr3", "space_group": "C2/m", "property": "relaxed structure and formation energy", "method": {"name": "r²SCAN+rVV10", "program": "our DFT code", "known_error": "On layered crystals in our tests, it missed measured formation enthalpies by 0.08 eV per atom and volumes by 1.9% on average. Its competing phases and elements may have used any of our builds. Put on one zero, their energies agreed within 0.13 meV per atom in nine of ten, but about one magnetic run in fifty ended in another state."}, "notes": ["The values with spin–orbit coupling rest on a further run, with no atom moved and the spins started along c. All the others leave it out. In our tests on six compounds, our DFT code and VASP differed by 0.01 eV per atom on average in the coupling's effect on the formation energy.", "The hull is built from a list of measured and predicted phases of these elements, in the same method. Most of those were relaxed by a learned potential and then loosely by DFT, which in a few left the potential's cell as it was.", "A label such as Br1 counts that element's sites, in the structure's order.", "The formation energy is relative to fcc Yb and solid Br₂.", "r²SCAN binds trivalent Yb too weakly, by about 0.6 eV for each Yb atom beyond its usual error, and divalent YbCl₂ by 0.4, in our tests against measurement. It also puts Yb's filled 4f levels too high, which narrows the gap of a compound of divalent Yb or closes it.", "Its two gaps alone don't show whether spin–orbit coupling has inverted the bands.", "Beside the open 4f shell of trivalent Ce, Eu or Yb, the gap in r²SCAN+rVV10 usually opens at the 4f levels, and was 4 to 8 times too narrow in our tests on five oxides.", "With spin–orbit coupling a gap in r²SCAN+rVV10 is usually too narrow, unless the bands are inverted, so it needn't be nearer the real one than the gap without.", "r²SCAN+rVV10 can choose the wrong magnetic order, or give one to a crystal that really has none."], "caution": "Some of these results are doubtful; see the notes after them.", "structure": {"cell": {"a": 7.006, "b": 12.118, "c": 6.613, "beta": 110.62}, "sites": [["Yb", "4g", 0, 0.1662, 0], ["Br", "4i", 0.2364, 0, 0.2511], ["Br", "8j", 0.247, 0.1715, 0.7543]], "relaxed_in": "r²SCAN+rVV10", "before_relaxation": {"source": "a guess, made by putting other elements into another crystal's structure, and relaxing or resizing it with learned potentials", "space_group": "C2/m", "cell": {"a": 7.004, "b": 12.067, "c": 6.969, "beta": 108.96}, "sites": [["Yb", "4g", 0, 0.1668, 0], ["Br", "4i", 0.2271, 0, 0.2378], ["Br", "8j", 0.2434, 0.1766, 0.7594]]}}, "values": {"formation_energy_eV_per_atom": -1.867, "energy_above_hull_meV_per_atom": 0, "cohesive_energy_eV_per_atom": 3.54, "band_gap_eV": 0.27, "gap_is_direct": false, "least_direct_gap_eV": 0.38, "density_g_per_cm3": 5.22, "volume_Å3_per_atom": 32.84, "magnetic_order": "antiferromagnetic", "kind_of_order_is_decided_in_this_method": false, "net_moment_μB_per_formula_unit": 0.0, "formation_energy_with_spin_orbit_eV_per_atom": -1.886, "band_gap_with_spin_orbit_eV": 0.17, "dimensions_of_bonding": 2, "is_polar": false, "nearest_neighbours_Å": {"Yb–Br": 2.76}, "neighbours": {"Yb": "6 Br at 2.76 Å [YbBr₆ octahedron, angles 86 to 92°]", "Br1": "2 Yb at 2.76 Å (94° apart)", "Br2": "2 Yb at 2.76 Å (94° apart)"}, "lowest_mixture_of_other_formulas": [{"formula": "Yb2Br5", "space_group": "P2_1/m", "share_of_atoms": 0.875, "formation_energy_eV_per_atom": -2.104, "structure_is_by_analogy": true}, {"formula": "Br2", "share_of_atoms": 0.125}], "energy_above_that_mixture_meV_per_atom": -26}, "measured": ["Measured on YbBr3 (FeCl3 type, R-3): density 5.1 g/cm³.", "Measured on YbBr3 (trigonal, R-3): density 5.117 g/cm³.", "Measured on YbBr3 (R-3): formation enthalpy -775 kJ/mol (298 K).", "Measured on YbBr3 (R-3): formation enthalpy -775 kJ/mol, or -2.01 eV/atom (298 K)."], "notes_on_the_results": {"notes": ["DFT reaches this structure both by itself and after a learned potential has taken the relaxation's first steps. No distortion of lower symmetry was looked for, except any that an order of spins or orbitals brings, so the crystal may be unstable against one.", "Through its 6 Br, Yb shares edges with 3 Yb.", "The strongest bonds, judged by their lengths, form layers, and the shortest contact between those is Br–Br at 3.88 Å.", "Another structure of this formula, one built by analogy in space group R-3, lies 2 meV per atom below the crystal, which counts as a tie, and has nearly the same volume.", "The magnetic order is undecided, since the states that were compared may fill their orbitals differently.", "The band gap is indirect, from Γ to the zone-boundary point k = (0, 0, 0.5). The least direct gap lies at a point near k = (0.03, 0, −0.33). Here k is in the reciprocal axes of the conventional cell."]}, "run_times": {"relaxation_and_ground_state": ["The learned potential PET-MAD, first guess at the structure, which DFT may not use (8 atoms): 12 s on 4 vCPUs (Intel Xeon).", "Our DFT code, r²SCAN+rVV10 single point, 7 runs (8 atoms): from 9 s (80 k-points, spin-polarised, light settings) to 34 s (36 k-points, spin-polarised) on 4 vCPUs (Intel Xeon), summing to 2.2 min.", "Our DFT code, r²SCAN+rVV10 single point, 11 runs (spin-polarised, light settings): from 6 s (8 atoms, 100 k-points) to 12 s (16 atoms, 40 k-points) on 16 vCPUs, summing to 1.7 min.", "Our DFT code, r²SCAN+rVV10 relaxation, 5 runs (8 atoms, spin-polarised): from 12 s (4×4×4 k-mesh, 4 steps) to 64 s (150 k-points, 7 steps) on 16 vCPUs, summing to 2.8 min.", "Our DFT code, r²SCAN+rVV10 single point with band energies, 3 runs (8 atoms, 135 k-points, spin-polarised): from 12 s (bands at 10 k-points) to 27 s (bands at 151 k-points) on 16 vCPUs (AMD EPYC), summing to 54 s.", "Our DFT code, r²SCAN+rVV10 single point with band energies (8 atoms, 48 k-points, bands at 12 k-points, spin-polarised): 30 s on 4 vCPUs (Intel Xeon).", "Our DFT code, r²SCAN+rVV10+SOC single point with band energies, 2 runs (8 atoms, 48 k-points): 18 s (bands at 12 k-points) and 24 s (with a search for the band edges over many further k-points) on 16 vCPUs (AMD EPYC).", "Together these used 1.8 vCPU-hours."]}}